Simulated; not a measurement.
{"formula": "K3Pb2NpS6", "space_group": "C2/m", "property": "relaxed structure and formation energy", "method": {"name": "r²SCAN+rVV10", "program": "dft", "known_error": "On compounds of Pa to Cm in our tests, with or without rVV10, it missed over 50 measured formation enthalpies by 0.07 to 0.08 eV per atom and 147 volumes by 2.2% on average."}, "notes": ["A learned potential took the relaxation's first steps, and DFT finished it. No distortion of lower symmetry was looked for, except any that an order of spins or orbitals brings, so the crystal may be unstable against one.", "The values with spin–orbit coupling rest on a further run, with no atom moved and the spins started along c. All the others leave it out. With Pa to Cm we haven't tested the coupling's effect on the formation energy against measurement, and it can differ much between functionals and between programs.", "The hull is built from a list of measured and predicted phases of these elements, in the same method. Most of those were relaxed by a learned potential and then loosely by DFT, which in a few left the potential's cell as it was.", "In our tests the cohesive energies of Th to Cm missed by up to 1 eV per atom.", "Without spin–orbit coupling, which lowers free atoms of Tl, Pb, Bi and Po, the cohesive energy is too high.", "A label such as K1 counts that element's sites, in the structure's order.", "The formation energy is relative to bcc K, fcc Pb, α-Np and orthorhombic S₈.", "Our list of phases has no other structure of this formula, so none was compared.", "A partly filled 5f shell has several states in r²SCAN, and a calculation can end in one that is up to 0.1 eV per atom above the lowest, with another gap and another ranking of the magnetic orders.", "The moments on neptunium are the spins alone, without the orbital moment, which opposes the spin and is usually as large or larger. The real moments on neptunium, and their order, may be quite different, or they may vanish.", "Neptunium has no stable isotope, so this crystal is radioactive.", "With spin–orbit coupling a gap in r²SCAN+rVV10 is usually too narrow, so it needn't be nearer the real one than the gap without.", "r²SCAN+rVV10 can choose the wrong magnetic order, or give one to a crystal that really has none."], "values": {"formation_energy_eV_per_atom": -1.298, "energy_above_hull_meV_per_atom": 0, "cohesive_energy_eV_per_atom": 3.99, "band_gap_eV": 0.8, "gap_is_direct": false, "least_direct_gap_eV": 0.84, "density_g_per_cm3": 4.89, "volume_Å3_per_atom": 27.18, "magnetic_order": "antiferromagnetic", "kind_of_order_is_decided_in_this_method": true, "net_moment_μB_per_formula_unit": 0.0, "formation_energy_with_spin_orbit_eV_per_atom": -1.261, "band_gap_with_spin_orbit_eV": 0.67, "dimensions_of_bonding": 3, "is_polar": false, "nearest_neighbours_Å": {"Np–S": 2.62, "Pb–S": 2.94, "K–S": 3.11}, "neighbours": {"K1": "6 S (4 at 3.11 and 2 at 3.39 Å) [KS₆ octahedron, angles 75 to 105°]", "K2": "6 S (2 at 3.12, 2 at 3.18 and 2 at 3.28 Å) [KS₆ octahedron, angles 74 to 101°]", "Pb": "6 S (2 at 2.94, 2 at 2.95 and 2 at 2.97 Å) [PbS₆ octahedron, angles 77 to 97°]", "Np": "6 S (2 at 2.62 and 4 at 2.66 Å) [NpS₆ octahedron]", "S1": "1 Np at 2.62 Å, 2 Pb at 2.97 Å and 3 K (2 at 3.18 and 1 at 3.39 Å)", "S2": "1 Np at 2.66 Å, 2 Pb at 2.94 and 2.95 Å and 3 K (1 at 3.11, 1 at 3.12 and 1 at 3.28 Å)"}, "lowest_mixture_of_other_formulas": [{"formula": "K2NpS3", "space_group": "C2/m", "share_of_atoms": 0.5, "formation_energy_eV_per_atom": -1.769, "structure_is_from": "Alexandria"}, {"formula": "PbS", "space_group": "Fm-3m", "share_of_atoms": 0.25, "formation_energy_eV_per_atom": -0.671, "structure_is_from": "the Materials Project"}, {"formula": "K2Pb2S3", "space_group": "Fdd2", "share_of_atoms": 0.146, "formation_energy_eV_per_atom": -0.993, "structure_is_from": "our own calculations"}, {"formula": "K2S3", "space_group": "Cmc2_1", "share_of_atoms": 0.104, "formation_energy_eV_per_atom": -0.972, "structure_is_from": "the Materials Project"}], "energy_above_that_mixture_meV_per_atom": 0}, "structure": {"cell": {"a": 7.289, "b": 12.548, "c": 7.525, "beta": 108.58}, "sites": [["K", "2a", 0, 0, 0], ["K", "4g", 0, 0.3241, 0], ["Pb", "4h", 0, 0.1675, 0.5], ["Np", "2d", 0, 0.5, 0.5], ["S", "4i", 0.2716, 0, 0.7079], ["S", "8j", 0.2218, 0.3491, 0.7097]], "relaxed_in": "r²SCAN+rVV10", "before_relaxation": {"source": "a calculated one from the Alexandria database", "space_group": "C2/m", "cell": {"a": 7.338, "b": 12.693, "c": 7.656, "beta": 108.74}, "sites": [["K", "2a", 0, 0, 0], ["K", "4g", 0, 0.3261, 0], ["Pb", "4h", 0, 0.1659, 0.5], ["Np", "2d", 0, 0.5, 0.5], ["S", "4i", 0.2717, 0, 0.7058], ["S", "8j", 0.2184, 0.3502, 0.706]]}}, "notes_on_the_results": {"notes": ["Through its 6 S, Pb shares edges with 3 Pb and 3 Np. Through its 6 S, Np shares edges with 6 Pb. That count leaves out K.", "Its gap is called direct or indirect in the zone of the magnetic cell, which is twice as large as the crystal's primitive cell and folds its bands. r²SCAN puts the filled 5f levels of neptunium too high and the empty ones too low, so the real gap may be much wider than r²SCAN's.", "Spin–orbit coupling changes the gap by at most a third, and on average narrows the direct gaps by under a third of the least one, so the bands are taken not to be inverted by it."]}, "run_times": {"relaxation_and_ground_state": ["The learned potential PET-OMat, first guess at the structure, which DFT may not use (12 atoms): 12 s on 4 vCPUs (Intel Xeon).", "r²SCAN+rVV10 single point, 7 runs (12 atoms): from 32 s (32 k-points, light settings) to 2.7 min (30 k-points, spin-polarised) on 4 vCPUs (Intel Xeon), summing to 8.9 min.", "r²SCAN+rVV10 single point, 9 runs (spin-polarised): from 52 s (24 atoms, 21 k-points, light settings) to 3.1 min (24 atoms, 72 k-points) on 16 vCPUs (Intel Xeon), summing to 14 min.", "r²SCAN+rVV10 relaxation (12 atoms, 63 k-points, spin-polarised, 10 steps): 4.0 min on 16 vCPUs (Intel Xeon).", "r²SCAN+rVV10 single point with band energies, 4 runs (24 atoms, spin-polarised): from 89 s (18 k-points, bands at 13 k-points) to 5.2 min (72 k-points, bands at 129 k-points) on 16 vCPUs (Intel Xeon), summing to 14 min.", "r²SCAN+rVV10+SOC single point with band energies, 2 runs (24 atoms, 18 k-points): 19 min (bands at 13 k-points) and 70 min (with a search for the band edges over many further k-points) on 16 vCPUs (Intel Xeon).", "Together these used 33 vCPU-hours."]}}